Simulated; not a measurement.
{"formula": "TiO2", "space_group": "Pnma", "property": "surface energy and band edges", "of": {"face": "(1 0 1)", "termination": "O, with TiO at 0.56 Å beneath it as cut"}, "method": {"name": "r²SCAN on a slab, with HSE06 for the band edges that are marked so", "program": "dft", "known_error": "In our tests on ten faces, ionisation energies were on average 0.4 eV off in HSE06 and 0.8 in r²SCAN, and up to 1.1 and 1.7 too low (MgO), and seven faces' affinities 0.3 and 0.4 eV off on average, and up to 0.9 and 1.2; the surface energy is untested."}, "notes": ["The cut breaks 6.4 Ti–O (1.87 Å) bonds per nm², for the two new faces together.", "The slab is bare and stoichiometric. A learned potential (PET-OMat) chose its cut and starting positions, from which r²SCAN relaxed it, with its middle held. A reconstruction may have been missed.", "The remaining notes are on the crystal's structure and ground state.", "A real form can lie above another if it is made at high pressure or temperature. DFT can also misrank two forms, as r²SCAN puts rutile above anatase, and hcp Co above bcc.", "The gap in r²SCAN is typically 20 to 30% too narrow, by our tests."], "caution": "Some of these results are doubtful; see the notes after them.", "structure": {"cell": {"a": 9.402, "b": 2.959, "c": 4.887}, "sites": [["Ti", "4c", 0.1365, 0.25, 0.0867], ["O", "4c", 0.2648, 0.25, 0.3785], ["O", "4c", 0.4736, 0.25, 0.7075]], "relaxed_in": "r²SCAN", "starting_structure": "a measured one from the Crystallography Open Database", "slab": {"atoms": 60, "thickness_A": 21.7, "surface_cell": {"a": 2.96, "b": 10.6, "gamma": 90.0}}}, "values": {"surface_energy_J_per_m2": 0.67, "ionisation_energy_eV": 7.98, "electron_affinity_eV": 5.02, "ionisation_energy_hse06_eV": 8.74, "electron_affinity_hse06_eV": 4.6, "gap_at_face_eV": 2.95, "tensile_surface_stress_averaged_over_directions_N_per_m": -0.4, "outer_atoms_move_out_from_slab_middle_A": {"O": 0.05}}, "measured": ["Measured on TiO2 (rutile, P42/mnm): electron affinity 3.9 eV (approximate).", "Measured on TiO2 (phase not stated): electron affinity 4.1 eV.", "Measured on TiO2 (phase not stated): electron affinity 3.9 eV.", "Measured on TiO2 (I41/amd): ionisation energy 8.07 eV ((101) face, photoelectron spectroscopy).", "Measured on TiO2 (rutile, P42/mnm): mean surface energy 2.2 J/m² (surface enthalpy).", "Measured on TiO2 (rutile, P42/mnm): mean surface energy 2.2 J/m² (calorimetry)."], "ground_state": {"method": "r²SCAN", "program": "dft", "energy_above_hull_meV_per_atom": 57, "magnetic_order": "none"}, "notes_on_the_results": {"notes": ["The surface stress isn't converged with thickness: a thinner slab gives -1.1 N/m.", "The remaining notes are on the crystal's structure and ground state.", "The crystal lies 57 meV per atom above another structure of this formula, a measured one (COD 7206075) in space group I4_1/amd."]}, "run_times": {"this_property": ["The learned potential PET-OMat, first guess at the structure, which DFT may not use (12 atoms): 10 s on 4 vCPUs (Intel Xeon).", "The learned potential PET-OMat, screening and relaxations of candidate slabs, 3 runs (at most 128 atoms): from 55 s (1 face) to 10 min (13 faces) on 16 vCPUs (AMD EPYC), summing to 13 min.", "r²SCAN relaxation in a fixed cell, 6 runs (cell with vacuum): from 11 s (24 atoms, 24 k-points, 5 steps) to 31 s (60 atoms, 12 k-points, 8 steps) on 16 vCPUs (AMD EPYC), summing to 2.1 min.", "r²SCAN single point, 9 runs: from 8 s (12 atoms, 105 k-points) to 44 s (36 atoms, 21 k-points, cell with vacuum) on 4 vCPUs (AMD EPYC), summing to 3.2 min.", "r²SCAN single point, 3 runs (cell with vacuum): from 10 s (36 atoms, 35 k-points) to 19 s (60 atoms, 21 k-points) on 16 vCPUs (AMD EPYC), summing to 44 s.", "r²SCAN single point with band energies, 3 runs (cell with vacuum): from 18 s (36 atoms, 35 k-points, bands at 43 k-points) to 37 s (60 atoms, 21 k-points, bands at 27 k-points) on 16 vCPUs (AMD EPYC), summing to 90 s.", "r²SCAN single point with band energies (12 atoms, 64 k-points, bands at 1 k-point): 8 s on 4 vCPUs (AMD EPYC).", "HSE06 single point with band energies (12 atoms, 64 k-points, bands at 2 k-points): 23 s on 16 vCPUs (Intel Xeon Platinum 8488C).", "HSE06 single point, 3 runs (cell with vacuum): from 21 s (24 atoms, 15 k-points) to 43 s (36 atoms, 10 k-points) on 16 vCPUs (AMD EPYC), summing to 1.7 min.", "Together these used 5.4 vCPU-hours.", "These runs were for 3 cuts of its faces together."]}}